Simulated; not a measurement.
{"formula": "C10H8CdN2O4S", "space_group": "P-42_1m", "property": "Seebeck coefficient against doping and temperature", "of": {"carriers": "holes"}, "method": {"name": "Boltzmann equation at a constant relaxation time, on r²SCAN's bands with spin–orbit coupling and without rVV10", "program": "The DFT code and BoltzTraP2 26.3.1", "known_error": "In our only tests with gaps over 1 eV in r²SCAN, on three oxides and TiCoSb, whose gaps reach 2.2 eV, it fell short of all 14 measured coefficients, typically by a third. Our checks add no k-points between the lines that a note describes, so a value can occasionally be off by several times what they show, above all where many bands cross near an edge, as in a supercell."}, "notes": ["Each mass is that of one parabolic band with as many holes and the same conductivity or Seebeck coefficient.", "While one sign of carrier conducts, the coefficient depends on how the relaxation time changes with energy, and not on its length. The second set of values has scattering in proportion to the density of states, which in doped crystals missed measurements by more, nearly always falling short, and sometimes had the wrong sign.", "The highest power factor is sought among the dopings of 10¹⁷ to 10²¹ per cm³ that give the coefficient the carriers' own sign, and leave the Fermi level within 0.5 eV of the gap.", "Doping only moves the Fermi level in the static crystal's bands, which is crude at 10²¹ per cm³. Phonon drag and polarons are left out, and whether the crystal can be so doped or so heated isn't calculated.", "The remaining notes are on the crystal's structure and ground state.", "The gap in r²SCAN+rVV10 is typically 20 to 30% too narrow, by our tests."], "caution": "Some of these results are doubtful; see the notes after them.", "values": {"net_doping_per_cm3": [1e+18, 1e+19, 1e+20, 1e+21], "seebeck_coefficient_microvolt_per_K": {"300 K": [632, 433, 236, 59], "600 K": [698, 499, 301, 112], "900 K": [738, 540, 342, 148]}, "seebeck_coefficient_with_scattering_by_density_of_states_microvolt_per_K": {"300 K": [612, 413, 214, 20], "600 K": [672, 474, 276, 88], "900 K": [717, 519, 321, 129]}, "seebeck_coefficient_by_axis_microvolt_per_K": {"a": {"300 K": [632, 433, 236, 59], "600 K": [698, 499, 301, 112], "900 K": [738, 540, 342, 148]}, "c": {"300 K": [570, 372, 178, 46], "600 K": [664, 466, 270, 101], "900 K": [738, 540, 344, 172]}}, "conductivity_over_relaxation_time_1e18_per_ohm_m_s": {"300 K": [0.014, 0.14, 1.3, 9.4], "600 K": [0.0093, 0.093, 0.9, 6.8], "900 K": [0.0064, 0.064, 0.63, 5.1]}, "conductivity_over_relaxation_time_by_axis_1e18_per_ohm_m_s": {"a": {"300 K": [0.021, 0.21, 2.0, 14], "600 K": [0.014, 0.14, 1.4, 10], "900 K": [0.0096, 0.096, 0.94, 7.6]}, "c": {"300 K": [2e-05, 0.00019, 0.0016, 0.0066], "600 K": [9e-06, 8.9e-05, 0.00084, 0.0051], "900 K": [5.7e-06, 5.7e-05, 0.00055, 0.0042]}}, "fermi_level_below_the_valence_band_top_eV": {"300 K": [-0.14, -0.08, -0.02, 0.09], "600 K": [-0.33, -0.21, -0.09, 0.06], "900 K": [-0.54, -0.36, -0.18, 0.02]}, "conductivity_mass_in_electron_masses": {"300 K": [2.0, 2.1, 2.1, 3.0], "600 K": [3.0, 3.0, 3.1, 4.2], "900 K": [4.4, 4.4, 4.5, 5.6]}, "seebeck_mass_in_electron_masses": {"300 K": [2.9, 2.9, 2.8, 2.0], "600 K": [2.4, 2.4, 2.4, 2.1], "900 K": [2.2, 2.2, 2.2, 2.0]}, "highest_power_factor_over_relaxation_time_1e10_W_per_m_K2_s": {"300 K": 8.1, "600 K": 11, "900 K": 12}, "doping_at_that_power_factor_per_cm3": {"300 K": 2e+20, "600 K": 4e+20, "900 K": 6e+20}, "seebeck_coefficient_at_that_power_factor_microvolt_per_K": {"300 K": 177, "600 K": 188, "900 K": 192}, "gap_of_these_bands_eV": 2.23}, "structure": {"cell": {"a": 6.857, "c": 11.794}, "sites": [["N", "2c", 0, 0.5, 0.155], ["N", "2c", 0, 0.5, 0.7564], ["H", "4e", 0.2127, 0.7127, 0.164], ["H", "4e", 0.2115, 0.7115, 0.7493], ["H", "4e", 0.2228, 0.7228, 0.3711], ["H", "4e", 0.2224, 0.7224, 0.5397], ["Cd", "2c", 0, 0.5, 0.9592], ["C", "2c", 0, 0.5, 0.3929], ["C", "2c", 0, 0.5, 0.5185], ["C", "4e", 0.1186, 0.6186, 0.2132], ["C", "4e", 0.1183, 0.6183, 0.6985], ["C", "4e", 0.1227, 0.6227, 0.3305], ["C", "4e", 0.1228, 0.6228, 0.5809], ["O", "8f", 0.0166, 0.8268, 0.9256], ["S", "2a", 0, 0, 0]], "relaxed_in": "r²SCAN+rVV10", "starting_structure": "a measured one from the Crystallography Open Database"}, "ground_state": {"method": "r²SCAN+rVV10", "program": "dft", "energy_above_hull_meV_per_atom": 237, "magnetic_order": "none"}, "notes_on_the_results": {"notes": ["The bands have a gap of 2.23 eV, against a gap of 2.23 eV without spin–orbit coupling.", "Within 0.3 eV of their top, the valence bands have maxima at A (one valley, shared by 2 bands) and at Γ (one valley, in one spin–orbit branch, 0.18 eV lower). Valleys with a barrier of under 15 meV between them count as one. Where the coupling parts the spins, a valley that is named for a point may lie beside it. Where two bands cross, the interpolation can make the crossing look like a valley.", "The sums count the calculated bands' states within 1.2 eV of the band edges, with BoltzTraP2's limit on the Fermi function's argument (fd._FD_XMAX) set to 60. For the second set, our script finds the mean squared velocity at each energy in bins of 0.005 meV, on up to eight randomly shifted k-meshes.", "BoltzTraP2 interpolated the bands from 153 k-points that symmetry leaves distinct, and misses further points near the edges by about 1 meV. The crystal's lattice planes lie up to 11.8 Å apart, so each k-point near a band edge was put on a line of 16 across the zone, at right angles to those planes. As a check, the sums were repeated with lines of half as many, and with a Fourier series that is smoother from one line to the next, each time with other random shifts. That changes the given tables of Seebeck coefficients and conductivities by 1% or less, with a coefficient's size taken as at least 86 μV/K and at most 500.", "The values without an axis are for grains of all orientations side by side. It can conduct under 5% as well along c as it does at best, so the coefficient there is of little use."]}, "run_times": {"this_property": ["r²SCAN single point (52 atoms, 16 k-points): 25 s on 4 vCPUs (AMD EPYC).", "r²SCAN single point (52 atoms, 64 k-points): 18 s on 16 vCPUs (AMD EPYC).", "r²SCAN single point with band energies, 3 runs (52 atoms, 16 k-points): from 14 s (bands at 9 k-points) to 23 s (bands at 34 k-points) on 16 vCPUs (AMD EPYC), summing to 55 s.", "r²SCAN+SOC single point with band energies, 2 runs (52 atoms, 16 k-points): 51 s (bands at 15 k-points) and 70 s (bands at 43 k-points) on 16 vCPUs (Intel Xeon).", "r²SCAN+SOC single point with band energies (52 atoms, 16 k-points, bands at 125 k-points): 7.7 min on 16 vCPUs (Intel Xeon).", "BoltzTraP2, band interpolation and Boltzmann transport, 3 runs (52 atoms, 18 bands): from 11 s to 11 s (both of those: 153 irreducible k-points) on 4 vCPUs (AMD EPYC), summing to 33 s.", "BoltzTraP2, band interpolation and search for valleys (52 atoms, 18 bands, 34 irreducible k-points): 2 s on 4 vCPUs (AMD EPYC).", "Together these used 3.0 vCPU-hours."]}}